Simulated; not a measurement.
{"formula": "Ta3GaN", "space_group": "Cmcm", "property": "relaxed structure and formation energy", "method": {"name": "r²SCAN", "program": "dft", "known_error": "On compounds other than oxides and halides in our tests, it missed measured formation enthalpies by 0.06 eV per atom and volumes by 1.6% on average. Its competing phases and elements may have used one too. Put on one zero, their energies agreed within 0.13 meV per atom in nine of ten, but about one magnetic run in fifty ended in another state."}, "notes": ["A learned potential took the relaxation's first steps, and DFT finished it. No distortion of lower symmetry was looked for, except any that an order of spins or orbitals brings, so the crystal may be unstable against one.", "The values with spin–orbit coupling rest on a further run, with no atom moved. All the others leave it out.", "The hull is built from a list of measured and predicted phases of these elements, in the same method. Most of those were relaxed by a learned potential and then loosely by DFT, which in a few left the potential's cell as it was.", "In our tests the cohesive energies of 22 transition metals missed by 0.4 eV per atom on average, and a compound carries its elements' errors in proportion.", "The states at the Fermi level are averaged over about 0.1 eV.", "A label such as Ta1 counts that element's sites, in the structure's order.", "The formation energy is relative to bcc Ta, α-Ga and N₂ molecules.", "Our list of phases has no other structure of this formula, so none was compared."], "values": {"formation_energy_eV_per_atom": -0.72, "energy_above_hull_meV_per_atom": 48, "cohesive_energy_eV_per_atom": 7.02, "band_gap_eV": 0.0, "states_at_fermi_level_per_eV_per_atom": 0.38, "unenhanced_sommerfeld_coefficient_mJ_per_K2_per_mol_of_atoms": 0.89, "density_g_per_cm3": 14.59, "volume_Å3_per_atom": 14.26, "magnetic_order": "none", "formation_energy_with_spin_orbit_eV_per_atom": -0.724, "band_gap_with_spin_orbit_eV": 0.0, "states_at_fermi_level_with_spin_orbit_per_eV_per_atom": 0.38, "dimensions_of_bonding": 3, "is_polar": false, "nearest_neighbours_Å": {"Ta–N": 2.12, "Ta–Ga": 2.64}, "neighbours": {"Ta1": "2 N at 2.12 Å (153° apart), 3 Ga (2 at 2.64 and 1 at 3.20 Å) and 10 Ta (4 at 3.01, 4 at 3.12 and 2 at 3.27 Å)", "Ta2": "2 N at 2.21 Å (95° apart), 3 Ga (2 at 2.65 and 1 at 2.73 Å) and 10 Ta at 2.98 to 3.30 Å", "Ga": "9 Ta (8 at 2.64 to 2.73 and 1 at 3.20 Å)", "N": "6 Ta (2 at 2.12 and 4 at 2.21 Å) [NTa₆ octahedron, angles 85 to 95°]"}, "shortest_distances_of_other_pairs_Å": {"Ga–Ga": 3.27}, "lowest_mixture_of_other_formulas": [{"formula": "Ta10Ga6N", "space_group": "P-31m", "share_of_atoms": 0.567, "formation_energy_eV_per_atom": -0.487, "structure_is_by_analogy": true}, {"formula": "Ta2N", "space_group": "P-31m", "share_of_atoms": 0.3, "formation_energy_eV_per_atom": -1.035, "structure_is_from": "the Materials Project"}, {"formula": "TaN", "space_group": "P-62m", "share_of_atoms": 0.133, "formation_energy_eV_per_atom": -1.359, "structure_is_from": "the Materials Project"}], "energy_above_that_mixture_meV_per_atom": 48}, "structure": {"cell": {"a": 3.272, "b": 10.545, "c": 8.267}, "sites": [["Ta", "4c", 0, 0.0465, 0.25], ["Ta", "8f", 0, 0.3644, 0.0505], ["Ga", "4c", 0, 0.7428, 0.25], ["N", "4a", 0, 0, 0]], "relaxed_in": "r²SCAN", "before_relaxation": {"source": "a calculated one from the Alexandria database", "space_group": "Cmcm", "cell": {"a": 3.26, "b": 10.675, "c": 8.373}, "sites": [["Ta", "4c", 0, 0.0439, 0.25], ["Ta", "8f", 0, 0.3656, 0.0488], ["Ga", "4c", 0, 0.7427, 0.25], ["N", "4a", 0, 0, 0]]}}, "notes_on_the_results": {"notes": ["The relaxed crystal is itself among the listed phases, one built by analogy with a form of V₃GaN.", "No lower state came from starting with parallel spins."]}, "run_times": {"relaxation_and_ground_state": ["The learned potential PET-MAD, first guess at the structure, which DFT may not use (10 atoms): 14 s on 4 vCPUs (Intel Xeon).", "r²SCAN single point, 5 runs (10 atoms): from 8 s (80 k-points, spin-polarised) to 20 s (600 k-points) on 4 vCPUs (AMD EPYC), summing to 66 s.", "r²SCAN relaxation, 2 runs (10 atoms): 10 s (288 k-points, 6 steps) and 11 s (600 k-points, 4 steps) on 16 vCPUs (AMD EPYC).", "r²SCAN single point with band energies (10 atoms, 288 k-points, bands at 274 k-points): 12 s on 16 vCPUs (AMD EPYC).", "r²SCAN single point with density of states (10 atoms, 144 k-points, 1,152-point k-mesh for the density of states): 9 s on 16 vCPUs (AMD EPYC).", "r²SCAN+SOC single point with density of states (10 atoms, 144 k-points, 1,152-point k-mesh for the density of states): 22 s on 16 vCPUs (AMD EPYC).", "Together these used 22 vCPU-minutes."]}}